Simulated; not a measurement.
{"subject": "A step of wet etching: the Si–O bond of Si(OH)₃–OAs(OH)₂, attacked in water by HO₂⁻, keeping its O–O bond, with 3 further water molecules", "context": "The cluster is a free molecule that stands for one site of arsenic-doped oxide, with no lattice to hold it. The etchant is met in the SC-1 clean. Clusters and etchants are crossed systematically, so this needn't be a workable etch, and one step's rate isn't a film's etch rate.", "cluster_smiles": "O[As](O)[O:2][Si:1](O)(O)O", "etchant_smiles": "[O-:3]O", "numbered_atoms": "1 is the centre, 2 leaves it, and 3 or an atom like it attacks. Protons on N, O, S and halogens are free to move, so the names are of the starting forms.", "total_charge": -1, "method": {"search": "A learned potential (OrbMol-v2), with a correction for the solvent that we fitted to DFT, searched at random for the complexes, intermediates and saddles, with protons passing directly or by way of the other molecules. It kept only paths on which the named etchant breaks the named bond, though a water may bind the centre too, and which leave the cluster's other bonds whole. So an attack by another of the molecules, on another bond or on a capping group may be faster. Most of that search ran on a quicker network that we taught to copy the potential, which then refined the lowest. All structures are closed shells, so no path by way of radicals, or of the solid's own electrons and holes, was searched.", "structures_and_vibrations": "B3LYP-D4 in PySCF, in a C-PCM continuum of water with SMD's radii (but at least 2 Å for metals), then converged the lowest candidates, followed each saddle downhill to both its ends by relaxations in short steps, and gave the vibrations, by differences of its forces. Its basis is def2-SVP on H to F, and def2-TZVP on heavier atoms without the main groups' f functions, with diffuse functions on N, chalcogens and halogens. Every structure, vibration and energy here is from DFT or beyond. ", "energies": "Final energies are single points by PySCF, in the def2-TZVPD basis with density fitting, in SMD's continuum of water at 25 °C, with SMD18's radii for Br and I and at least 2 Å for each metal. Elements past Kr have def2's scalar-relativistic core potentials, and there is no other relativity, no spin–orbit coupling and no counterpoise correction. The second continuum is C-PCM, with 1.2 times the van der Waals radii (1.32 Å for H, and at least 2.4 Å for metals) and no surface tensions. The values in a vacuum are on the same structures. There most ions with two or more negative charges don't bind their last electrons, which only the basis holds in. CCSD(T) is a composite estimate of its basis limit in a vacuum, with ωB97M-V's solvation energy added: Hartree–Fock in quadruple zeta, MP2's correlation extrapolated from triple and quadruple zeta (both by PySCF), and Psi4's DLPNO-CCSD(T) less its local MP2 in triple zeta, with its normal cut-offs, but for a tight one on pairs and looser ones on triples. The bases are jun-cc-pV(n+d)Z for H, B to F and Al to Cl, cc-pwCVnZ for the d block, and aug-cc-pwCVnZ less its highest diffuse shell for the heavier p block, with core potentials from Cu on. The d block's outer cores and the heavier p block's d shells are correlated, and other cores are frozen. On 14 small reactions of ours, the local approximation was 0.014 eV (0.6% of their mean size) from canonical CCSD(T) on average, and at most 0.04 eV (3%), and bound every complex a little too weakly.", "charges_and_bond_orders": "Charges, Wiberg's bond orders (both in intrinsic atomic orbitals) and frontier levels are ωB97M-V's in SMD. Atoms are numbered by their lines in that point's own structure, and angles are in degrees.", "free_energies": "A free energy adds to each method's energy the zero-point and thermal terms of a rigid rotor and harmonic oscillator, with Grimme's free-rotor entropy for soft modes, at 1 mol/L. Each state is the lowest arrangement that was found for it, with no symmetry number or entropy of conformers, so values are for one bond. Changes of conformer and of hydrogen bonds, the moves of protons away from an intermediate's centre or within the reactants' and products' complexes, and a metal's uptake of water are all taken to be fast.", "barriers_and_rates": "The barrier is the largest rise in free energy along the path, from the separate reactants, their complex, or any intermediate that is reached before that rise's top. B3LYP-D4, with estimated thermal terms, judges which minima off the path are so reached. But where such a minimum seemed deep enough to raise the barrier, and its way in lay within about 30 kJ/mol of that top, ωB97M-V at 25 °C settles it for all methods. Every method's barrier is along the path that is lowest by ωB97M-V, which needn't be its own lowest. Rates are Eyring's, with no tunnelling or recrossing. The continuum is that of pure water at 25 °C at every temperature, which is a rough stand-in for a hot or concentrated bath, and its own entropy is counted in the energy. Bringing molecules together costs a gas's entropy here, so a barrier from the separate reactants probably grows too fast with temperature, by roughly 15 kJ/mol in 100 K, and these rates give no reliable activation energy."}, "known_errors": "These calculations missed their check against measurements, in every method. On 31 measured rates of molecules in water, ωB97M-V's barriers are 13 kJ/mol (17%) off on average, which is over a hundredfold in rate. It orders 49 of 53 clearly different pairs of molecules' rates rightly, but its differences are about as far off as the measured ones are large. Against 19 etch rates of Si, Ge and their compounds, each taken as one site's barrier, it's 27 kJ/mol (30%) off, and orders only 16 of 21 clear pairs rightly, so it doesn't predict selectivities. Its 22 activation energies are 30 kJ/mol (51%) too low on average. No molecule tested an oxidation, fluoride's attack on Si, or any bond of Si or Ge but Si–O, and nothing tested HfO₂, ZrO₂, a low-k film or any III–V compound but AlN. For Si–O bonds, ωB97M-V's barriers are 13 kJ/mol (19%) too high on average for four methylsiloxanes with H₃O⁺ and OH⁻, but 30 (30%) too low against six etch rates of silica. In our own tests, three new searches in place of the one, with an earlier and less thorough way of following them up, moved 102 barriers by 4 kJ/mol (6%) on average, 13 of them by over 10, and by at most 26. Converging and vibrating the structures again in a triple-zeta basis on every atom moved 21 smaller cases' barriers by 1.2 kJ/mol (1.4%) on average, and by at most 4. The forces leave out the grid's response. Adding it, on a finer grid, moved 34 structures' free energies by 0.3 kJ/mol on average (0.4% of a typical barrier), and by at most 3.", "separate_reactants": {"about": "The zero of every level is the cluster alone at 1 mol/L, and the etchant together with its waters at 1 mol/L, each in the continuum. The etchant's waters are arranged as in a further search, for forms with fewer hydrogen bonds, whose softer vibrations lower the free energy. ", "cluster": {"centre": "Si5", "centre's_charge": 1.93, "centre's_neighbours": [{"atoms": "Si5–O4", "group": "O(As), which leaves", "length_ang": 1.64, "bond_order": 0.74, "charge": -0.97, "hydrogen_bonds_accepted": 0}, {"atoms": "Si5–O6", "group": "OH", "length_ang": 1.634, "bond_order": 0.75, "charge": -0.92, "hydrogen_bonds_accepted": 0, "angle_from_the_leaving_atom": 111}, {"atoms": "Si5–O7", "group": "OH", "length_ang": 1.636, "bond_order": 0.74, "charge": -0.92, "hydrogen_bonds_accepted": 0, "angle_from_the_leaving_atom": 112}, {"atoms": "Si5–O8", "group": "OH", "length_ang": 1.639, "bond_order": 0.75, "charge": -0.94, "hydrogen_bonds_accepted": 0, "angle_from_the_leaving_atom": 108}], "highest_filled_eV": -10.252, "lowest_empty_eV": 0.739}, "etchant_with_its_waters": {"molecules": "HO₂⁻ + 3 H₂O", "highest_filled_eV": -8.871, "imaginary_modes_counted_as_real_per_cm": ["54i"]}}, "mechanism": "associative: the centre takes a new group, and the bond breaks afterwards", "lowest_path_found": [{"point": "the reactants' complex", "molecules": "AsSiH₄O₆⁻ + H₂O₂ + 3 H₂O", "free_energy_at_25_C_kJ_per_mol": {"ωB97M-V": 1.5, "PBE0-D3(BJ)": -7.6, "r²SCAN-D4": -11.6, "LC-ωPBE-D3(BJ)": 3.6, "ωB97M-V in C-PCM": -13.3}, "energy_without_thermal_terms_by_ωB97M-V_kJ_per_mol": -89.9, "centre": "Si5", "centre's_charge": 1.86, "centre's_neighbours": [{"atoms": "Si5–O4", "group": "O(As), which leaves", "length_ang": 1.657, "bond_order": 0.71, "charge": -0.97, "hydrogen_bonds_accepted": 0}, {"atoms": "Si5–O6", "group": "O", "length_ang": 1.591, "bond_order": 0.93, "charge": -1.07, "hydrogen_bonds_accepted": 2, "angle_from_the_leaving_atom": 113}, {"atoms": "Si5–O7", "group": "OH", "length_ang": 1.66, "bond_order": 0.69, "charge": -0.92, "hydrogen_bonds_accepted": 1, "angle_from_the_leaving_atom": 108}, {"atoms": "Si5–O8", "group": "OH", "length_ang": 1.658, "bond_order": 0.71, "charge": -0.93, "hydrogen_bonds_accepted": 0, "angle_from_the_leaving_atom": 105}]}, {"point": "saddle 1", "what": "Between the two ends of its descents, Si5–O9 forms.", "unstable_mode_per_cm": "181i", "that_mode_mostly_changes": ["Si5–O9"], "free_energy_at_25_C_kJ_per_mol": {"ωB97M-V": 39.0, "PBE0-D3(BJ)": 37.3, "r²SCAN-D4": 30.6, "LC-ωPBE-D3(BJ)": 44.2, "ωB97M-V in C-PCM": 22.4}, "energy_without_thermal_terms_by_ωB97M-V_kJ_per_mol": -53.5, "centre": "Si5", "centre's_charge": 1.85, "centre's_neighbours": [{"atoms": "Si5–O4", "group": "O(As), which leaves", "length_ang": 1.656, "bond_order": 0.72, "charge": -0.96, "hydrogen_bonds_accepted": 0}, {"atoms": "Si5–O6", "group": "OH", "length_ang": 1.674, "bond_order": 0.68, "charge": -0.96, "hydrogen_bonds_accepted": 0, "angle_from_the_leaving_atom": 100}, {"atoms": "Si5–O7", "group": "OH", "length_ang": 1.669, "bond_order": 0.69, "charge": -0.9, "hydrogen_bonds_accepted": 1, "angle_from_the_leaving_atom": 115}, {"atoms": "Si5–O8", "group": "OH", "length_ang": 1.659, "bond_order": 0.72, "charge": -0.92, "hydrogen_bonds_accepted": 0, "angle_from_the_leaving_atom": 119}, {"atoms": "Si5–O9", "group": "O(O)", "length_ang": 2.292, "bond_order": 0.24, "charge": -0.59, "hydrogen_bonds_accepted": 1, "angle_from_the_leaving_atom": 87}]}, {"point": "intermediate 1", "what": "an adduct", "molecules": "AsSiH₆O₈⁻ + 3 H₂O", "free_energy_at_25_C_kJ_per_mol": {"ωB97M-V": 23.0, "PBE0-D3(BJ)": 23.3, "r²SCAN-D4": 15.6, "LC-ωPBE-D3(BJ)": 27.4, "ωB97M-V in C-PCM": 8.8}, "energy_without_thermal_terms_by_ωB97M-V_kJ_per_mol": -71.8, "centre": "Si5", "centre's_charge": 1.83, "centre's_neighbours": [{"atoms": "Si5–O4", "group": "O(As), which leaves", "length_ang": 1.696, "bond_order": 0.65, "charge": -0.94, "hydrogen_bonds_accepted": 1}, {"atoms": "Si5–O6", "group": "OH", "length_ang": 1.722, "bond_order": 0.61, "charge": -0.96, "hydrogen_bonds_accepted": 0, "angle_from_the_leaving_atom": 95}, {"atoms": "Si5–O7", "group": "OH", "length_ang": 1.688, "bond_order": 0.67, "charge": -0.89, "hydrogen_bonds_accepted": 1, "angle_from_the_leaving_atom": 115}, {"atoms": "Si5–O8", "group": "OH", "length_ang": 1.686, "bond_order": 0.69, "charge": -0.92, "hydrogen_bonds_accepted": 0, "angle_from_the_leaving_atom": 115}, {"atoms": "Si5–O9", "group": "O(O)", "length_ang": 1.886, "bond_order": 0.46, "charge": -0.56, "hydrogen_bonds_accepted": 1, "angle_from_the_leaving_atom": 93}]}, {"point": "saddle 2", "what": "Between the two ends of its descents, Si5–O4 breaks.", "unstable_mode_per_cm": "184i", "that_mode_mostly_changes": ["O4–Si5"], "free_energy_at_25_C_kJ_per_mol": {"ωB97M-V": 40.8, "PBE0-D3(BJ)": 44.1, "r²SCAN-D4": 34.1, "LC-ωPBE-D3(BJ)": 47.2, "ωB97M-V in C-PCM": 27.3}, "energy_without_thermal_terms_by_ωB97M-V_kJ_per_mol": -39.1, "centre": "Si5", "centre's_charge": 1.86, "centre's_neighbours": [{"atoms": "Si5–O4", "group": "O(As), which leaves", "length_ang": 2.278, "bond_order": 0.25, "charge": -0.94, "hydrogen_bonds_accepted": 2}, {"atoms": "Si5–O6", "group": "OH", "length_ang": 1.644, "bond_order": 0.74, "charge": -0.92, "hydrogen_bonds_accepted": 0, "angle_from_the_leaving_atom": 83}, {"atoms": "Si5–O7", "group": "OH", "length_ang": 1.645, "bond_order": 0.75, "charge": -0.93, "hydrogen_bonds_accepted": 0, "angle_from_the_leaving_atom": 84}, {"atoms": "Si5–O8", "group": "OH", "length_ang": 1.654, "bond_order": 0.72, "charge": -0.9, "hydrogen_bonds_accepted": 1, "angle_from_the_leaving_atom": 85}, {"atoms": "Si5–O9", "group": "O(O)", "length_ang": 1.731, "bond_order": 0.58, "charge": -0.59, "hydrogen_bonds_accepted": 0, "angle_from_the_leaving_atom": 173}]}, {"point": "the products' complex", "molecules": "SiH₃O₅⁻ + AsH₃O₃ + 3 H₂O", "free_energy_at_25_C_kJ_per_mol": {"ωB97M-V": 6.6, "PBE0-D3(BJ)": -0.9, "r²SCAN-D4": -5.2, "LC-ωPBE-D3(BJ)": 8.9, "ωB97M-V in C-PCM": -9.4}, "energy_without_thermal_terms_by_ωB97M-V_kJ_per_mol": -68.4, "centre": "Si5", "centre's_charge": 1.89, "centre's_neighbours": [{"atoms": "Si5–O4", "group": "OH(As), which leaves", "length_ang": 3.602, "bond_order": 0, "charge": -0.88, "hydrogen_bonds_accepted": 0}, {"atoms": "Si5–O6", "group": "OH", "length_ang": 1.637, "bond_order": 0.75, "charge": -0.95, "hydrogen_bonds_accepted": 0}, {"atoms": "Si5–O7", "group": "OH", "length_ang": 1.651, "bond_order": 0.71, "charge": -0.92, "hydrogen_bonds_accepted": 0}, {"atoms": "Si5–O8", "group": "O", "length_ang": 1.588, "bond_order": 0.92, "charge": -1.03, "hydrogen_bonds_accepted": 3}, {"atoms": "Si5–O10", "group": "O(O)", "length_ang": 1.695, "bond_order": 0.62, "charge": -0.59, "hydrogen_bonds_accepted": 0}]}], "barrier": {"at_25_C_kJ_per_mol": {"ωB97M-V": 40.8, "PBE0-D3(BJ)": 51.7, "r²SCAN-D4": 45.8, "LC-ωPBE-D3(BJ)": 47.2, "ωB97M-V in C-PCM": 40.6}, "range_over_the_methods_kJ_per_mol": 11.1, "that_range_as_percent_of_ωB97M-V's_barrier": 27, "by_ωB97M-V_it_runs": "from the separate reactants to saddle 2", "its_parts_by_ωB97M-V_kJ_per_mol": {"energy_in_a_vacuum": -115.4, "the_continuum": 76.3, "zero_point_energy": 16.6, "thermal_enthalpy": -5.3, "minus_T_times_entropy": 68.5}, "the_same_rise_by_the_structures'_B3LYP-D4_kJ_per_mol": 44.9}, "rates": [{"celsius": 25, "barrier_by_ωB97M-V_kJ_per_mol": 40.8, "log10_of_the_rate_per_second_with_1_mol_per_L_of_etchant": {"ωB97M-V": 5.6, "PBE0-D3(BJ)": 3.7, "r²SCAN-D4": 4.8, "LC-ωPBE-D3(BJ)": 4.5, "ωB97M-V in C-PCM": 5.7}, "log10_of_the_dilute_rate_constant_from_the_separate_reactants_by_ωB97M-V_L_per_mol_s": 5.6}, {"celsius": 80, "barrier_by_ωB97M-V_kJ_per_mol": 52.9, "log10_of_the_rate_per_second_with_1_mol_per_L_of_etchant": {"ωB97M-V": 5.0, "PBE0-D3(BJ)": 4.5, "r²SCAN-D4": 6.0, "LC-ωPBE-D3(BJ)": 4.1, "ωB97M-V in C-PCM": 7.0}}], "net_reaction": {"about": "That bond's reaction with the neutral reagent, between separate molecules in the continuum with no explicit water, each at 1 mol/L but for water, which is pure. Against eight measured equilibria, ωB97M-V's net reactions are 28 kJ/mol (109%) too favourable for the four in which HF replaces a borate's OH, and 6 (47%) off on average for the rest.", "smiles": "OO + O[As](O)O[Si](O)(O)O >> OO[Si](O)(O)O + O[As](O)O", "free_energy_at_25_C_kJ_per_mol": {"ωB97M-V": 16.6, "PBE0-D3(BJ)": 17.2, "r²SCAN-D4": 12.2, "LC-ωPBE-D3(BJ)": 19.4, "CCSD(T)": 15.4, "ωB97M-V in C-PCM": 16.2}, "energy_without_thermal_terms_by_ωB97M-V_kJ_per_mol": 32.3}, "starts_in_the_search": 9911, "series": ["Si(OH)₃ bound to a glass's dopant through O, in which what changes is the group that leaves", "Si(OH)₃–OAs(OH)₂ with each etchant"], "structures_ang": {"the separate cluster": ["O 0.049 -1.047 -2.097", "As 0.842 -1.771 -0.640", "O -0.822 -2.113 0.030", "O 1.119 -0.210 0.265", "Si 0.146 1.075 0.567", "O 0.611 1.853 1.927", "O 0.305 2.257 -0.554", "O -1.400 0.542 0.675", "H 0.718 -0.869 -2.780", "H -0.749 -2.707 0.797", "H 0.531 1.386 2.773", "H 0.147 2.025 -1.481", "H -1.497 -0.423 0.518"], "the reactants' complex": ["O -3.082 -0.341 -1.229", "As -1.748 -0.943 -2.273", "O -0.866 0.663 -2.305", "O -0.698 -1.786 -1.066", "Si 0.211 -1.518 0.293", "O -0.590 -0.756 1.437", "O 1.590 -0.707 -0.150", "O 0.791 -3.009 0.727", "O -1.922 1.252 0.701", "O -0.984 2.065 -0.036", "O 1.773 0.162 -2.729", "O 0.793 0.427 3.348", "O 1.602 1.748 1.036", "H -2.761 0.267 -0.513", "H 0.081 0.519 -2.579", "H -1.346 0.445 1.040", "H 1.687 0.187 0.275", "H 0.134 -3.694 0.916", "H -0.924 1.595 -0.920", "H 1.808 -0.245 -1.828", "H 1.937 -0.567 -3.346", "H 0.163 0.915 3.898", "H 0.230 -0.069 2.676", "H 0.711 1.965 0.680", "H 1.411 1.424 1.948"], "saddle 1": ["O -3.509 0.361 0.714", "As -2.563 -0.649 -0.417", "O -1.920 0.788 -1.361", "O -1.109 -0.937 0.619", "Si -0.069 -0.191 1.670", "O 1.013 -1.438 1.948", "O 0.956 0.918 0.961", "O -0.525 -0.031 3.258", "O -1.480 1.614 1.603", "O -1.100 2.534 0.533", "O 2.019 -2.574 -0.424", "O 0.073 0.039 -3.062", "O 2.161 0.032 -1.293", "H -2.814 0.974 1.160", "H -1.219 0.495 -2.004", "H 1.363 -1.880 1.145", "H 0.473 1.734 0.693", "H -1.056 0.765 3.413", "H -1.399 2.039 -0.277", "H 2.195 -1.691 -0.827", "H 2.893 -2.973 -0.300", "H 0.869 0.031 -2.475", "H -0.041 -0.883 -3.340", "H 1.797 0.425 -0.457", "H 2.990 0.498 -1.478"], "intermediate 1": ["O -3.227 -0.316 -1.021", "As -1.671 -0.995 -1.618", "O -1.028 0.633 -2.175", "O -0.763 -1.069 -0.058", "Si -0.796 -0.288 1.447", "O 0.186 -1.461 2.237", "O 0.422 0.854 1.699", "O -2.127 -0.646 2.418", "O -1.903 1.100 0.809", "O -1.215 2.132 0.052", "O 1.910 -1.501 -0.836", "O 2.979 0.087 1.185", "O 1.564 0.211 -2.928", "H -2.991 0.343 -0.313", "H -0.092 0.524 -2.496", "H -0.246 -2.321 2.324", "H 0.216 1.684 1.229", "H -2.905 -0.089 2.270", "H -1.094 1.700 -0.840", "H 0.976 -1.460 -0.531", "H 2.396 -0.982 -0.153", "H 3.443 0.864 0.841", "H 2.070 0.411 1.416", "H 1.779 -0.407 -2.180", "H 2.116 0.993 -2.776"], "saddle 2": ["O -1.572 -1.377 -1.925", "As -2.038 0.401 -1.597", "O -0.540 1.091 -2.454", "O -1.314 0.505 -0.029", "Si 0.684 -0.345 0.664", "O 0.305 0.444 2.055", "O 0.007 -1.800 0.299", "O 1.332 0.507 -0.597", "O 2.156 -0.911 1.376", "O 2.893 -1.813 0.512", "O 3.995 0.198 -0.991", "O -2.983 -0.832 1.701", "O -1.642 2.479 1.667", "H -2.363 -1.871 -2.199", "H -0.570 0.930 -3.412", "H -0.382 1.141 2.029", "H -0.666 -1.779 -0.417", "H 0.728 0.767 -1.333", "H 3.460 -1.183 -0.002", "H 4.491 0.856 -0.482", "H 3.049 0.481 -0.929", "H -2.533 -1.667 1.893", "H -2.373 -0.364 1.077", "H -2.449 2.316 2.178", "H -1.676 1.824 0.914"], "the products' complex": ["O -1.338 -1.304 2.491", "As -2.811 -1.071 1.391", "O -2.607 -2.556 0.391", "O -2.020 0.154 0.367", "Si 1.559 0.130 0.766", "O 1.153 -0.301 2.292", "O 3.078 -0.477 0.540", "O 0.476 -0.285 -0.317", "O 0.670 2.531 1.052", "O 1.890 1.793 0.753", "O -0.119 -2.820 -0.675", "O -0.078 3.333 -1.380", "O 0.172 0.943 -2.616", "H -1.584 -1.829 3.271", "H -1.696 -2.655 -0.005", "H 0.243 -0.678 2.403", "H 3.474 -0.377 -0.338", "H -1.062 -0.052 0.111", "H -0.668 0.624 -2.980", "H 0.164 -1.861 -0.580", "H 0.555 3.951 -1.775", "H -0.003 2.500 -1.918", "H 0.399 2.856 0.143", "H 0.298 0.436 -1.756", "H -0.145 -2.987 -1.629"]}, "run_times": ["search by a learned potential (OrbMol-v2) plus a model of solvation (25 atoms): 742 s on 32 vCPUs (Intel Xeon).", "convergence of saddles, with the descents to their ends, by B3LYP-D4 in C-PCM water, in PySCF, 2 runs (25 atoms): 944 to 1,125 s each on 8 vCPUs (AMD EPYC).", "relaxation of the lowest candidates by B3LYP-D4 in C-PCM water, in PySCF, 3 runs (25 atoms): 501 to 736 s each on 8 vCPUs (AMD EPYC, Intel Xeon).", "vibrations by B3LYP-D4 in C-PCM water, in PySCF, 6 runs (13 to 25 atoms): 223 to 1,436 s each on 16 vCPUs (AMD EPYC).", "search by a learned potential (OrbMol-v2) plus a model of solvation, 2 runs (12 to 13 atoms): 99 to 329 s each on 16 vCPUs (AMD EPYC, Intel Xeon).", "relaxation of the lowest candidates by B3LYP-D4 in C-PCM water, in PySCF, 5 runs (4 to 13 atoms): 19 to 350 s each on 4 vCPUs (AMD EPYC).", "vibrations by B3LYP-D4 in C-PCM water, in PySCF, 4 runs (4 to 12 atoms): 13 to 170 s each on 4 vCPUs (AMD EPYC).", "search by a learned potential (OrbMol-v2) plus a model of solvation, 3 runs (4 to 10 atoms): 60 to 228 s each on 4 vCPUs (AMD EPYC).", "def2-TZVPD single points in PySCF, in four functionals in SMD water, and in ωB97M-V also in C-PCM and a vacuum, 5 runs (25 atoms): 487 to 797 s each on 8 vCPUs (AMD EPYC, Intel Xeon).", "def2-TZVPD single points in PySCF, in four functionals in SMD water, and in ωB97M-V also in C-PCM and a vacuum, 5 runs (4 to 13 atoms): 22 to 234 s each on 4 vCPUs (AMD EPYC, Intel Xeon)."]}